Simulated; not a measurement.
{"formula": "Ni4Ge3Si", "space_group": "P2_1/m", "property": "a calculation that gave no result", "of": {"calculation": "a search for hops in a learned potential", "settings": {"ion": "Ni", "by": "interstitial"}}, "method": {"name": "a search for hops in a learned potential, for the crystal as relaxed in r²SCAN", "program": "UPET 0.3.1, and the DFT code"}, "structure": {"cell": {"a": 5.28, "b": 3.406, "c": 11.514, "beta": 90.03}, "sites": [["Ni", "2e", 0.001, 0.25, 0.0984], ["Ni", "2e", 0.482, 0.25, 0.1567], ["Ni", "2e", 0.502, 0.25, 0.6577], ["Ni", "2e", 0.9933, 0.25, 0.5986], ["Ge", "2e", 0.3103, 0.25, 0.4579], ["Ge", "2e", 0.3122, 0.25, 0.9554], ["Ge", "2e", 0.8114, 0.25, 0.2903], ["Si", "2e", 0.8144, 0.25, 0.7921]], "relaxed_in": "r²SCAN", "starting_structure": "an ordered model of a disordered alloy, made by putting other elements into a structure from the Materials Project or the Crystallography Open Database and relaxing it with the learned potential PET-OMat"}, "ground_state": {"method": "r²SCAN", "program": "dft", "energy_above_hull_meV_per_atom": 21, "magnetic_order": "none"}, "notes_on_the_results": {"notes": ["No barrier is given for interstitial Ni, since the search in the learned potential failed to reach the saddle of a hop that may decide the barrier, and a second search, in PET-OMat, gave no sound path either. So DFT had no sound path to calculate. The search ran in the learned potential PET-MAD, in a supercell of 64 atoms that repeats every 8.6 Å, with the crystal's lattice held. The interstitial and its saddles were then relaxed again in a cell of 256 atoms (15.6 Å), whose energies are given. The interstitial can rest in several forms. Form A is at (0.20, 0.25, 0.29), with 2 Si at 2.15 Å and 2 Ge at 2.20 to 2.23 Å. Form B, which is 0.01 eV higher, is at (0.29, 0.75, 0.04), with 1 Si at 2.15 Å and 3 Ge at 2.20 to 2.24 Å. Form C, which is 0.29 eV higher, is at (0.70, 0.25, 0.46), with 4 Ge at 2.19 to 2.23 Å and 6 Ni at 2.39 to 2.57 Å. Form D, which is 0.27 eV higher, is at (0.20, 0.25, 0.80), with 3 Ge at 2.19 Å and 1 Si at 2.17 Å. Energies are counted from the interstitial's lowest form. The interstitial's lowest hops are one from form A to form B, in which 2 atoms move together, by 2.46 and 2.26 Å, with its saddle at 1.21 eV (2.56 in the smaller cell); one from form A to form B, in which 2 atoms move, but not in step, by 2.36 and 2.15 Å, at 1.50 eV; one from form A to form A, in which 2 atoms move, but not in step, by 2.39 and 2.39 Å, at 1.56 eV; one from form A to form A, in which 2 atoms move, but not in step, by 2.36 and 2.35 Å, at 1.62 eV; one from form B to form B, in which 2 atoms move, but not in step, by 2.36 and 2.36 Å, at 1.77 eV. Of 40 candidate hops, 29 were followed to a saddle, and 2 of those proved to be several hops in a row. As the potential relaxes them, without DFT, the hops that it followed to a saddle cross the crystal along b at 1.50 eV, which is at best an upper limit. That figure doesn't count as a value. Halfway along, and roughly relaxed by the potential in the smaller cell, one hop whose saddle wasn't reached lies at 0.32 eV. The search broke down there, so that is no result. Its band had its highest image at 19.80 eV when given up, which is no result either. The search was then repeated with PET-OMat as the potential. As the potential relaxes them, without DFT, the hops that it followed to a saddle cross the crystal along b at 1.41 eV, which is at best an upper limit. That figure doesn't count as a value. Halfway along, and roughly relaxed by the potential in the smaller cell, one hop whose saddle wasn't reached lies at 0.14 eV (though its saddle is probably over 0.31). The search broke down there, so that is no result. Its band had its highest image at 2.99 eV when given up, which is no result either. Every barrier, place, length and energy here, but the perfect crystal's, comes from structures that the learned potential relaxed and DFT didn't. Fixed settings of the search for hops, unless a run says otherwise: BFGS relaxes the defect's forms to 0.015 eV/Å or for 150 steps, whichever comes first. Each hop is first relaxed halfway along, in up to 5 of the roomiest ways past the atoms in between. Only hops that may bear on a barrier, and a few more, get a band, by one of those ways. Another way gets one only if its middle lies below that band's top, so a lower way can be missed. A band starts with 5 to 9 images between its ends, and has springs of 1 eV/Å² and the improved tangent. FIRE moves it to 0.3 eV/Å or for 25 steps, and then, with its top image climbing and looser limits for the others, to 0.04 eV/Å or for 80 steps. A band that passes a resting place is split there. A top image that hasn't settled is then moved on its own, by BFGS. A hop is given up if its ends relax to other places, if over 0.12 eV/Å is left on its top image, or if an atom jumps over 2.2 Å between images. In a larger cell BFGS relaxes each form and saddle to 0.01 eV/Å or for 110 steps, with a saddle kept from moving along its band. Any band still running 120 minutes into the search is stopped, and so is any relaxation at 180 minutes. Within one search, any second potential only recalculates the energies, with no atom moved, and its figures aren't given here."]}, "run_times": {"this_calculation": ["The learned potential PET-MAD, relaxations and nudged elastic bands for an interstitial's hops, then single points of the smaller cell in PET-OMat (65 atoms, at least 29 paths, minima and saddles relaxed again with 257 atoms): 71 min on 16 vCPUs (AMD EPYC).", "The learned potential PET-OMat, relaxations and nudged elastic bands for an interstitial's hops, then single points of the smaller cell in PET-MAD (65 atoms, at least 28 paths, minima and saddles relaxed again with 257 atoms): 30 min on 16 vCPUs (AMD EPYC).", "Together these used 27 vCPU-hours."]}}